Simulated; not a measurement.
{"formula": "Ca2(AsO4)Cl", "space_group": "Pbcm", "property": "electronic permittivity and Born charges", "method": {"name": "HSE06 perturbation theory, with the ions held, on the structure from r²SCAN", "program": "dft", "known_error": "In our tests of HSE06 on 19 crystals without moments, the electronic permittivity was typically 2% from the measured one, and at worst 35% too low."}, "notes": ["The indices and the reflectance, at normal incidence, hold well below the gap and above the vibrations, and the polarisability is by Clausius and Mossotti's relation. A single permittivity is a mean over directions, and the single index and the reflectance follow from the mean electronic permittivity. The principal indices are listed lowest first, and the birefringence is their spread.", "Tensors have x along a and y in the plane of a and b, and a Born tensor is that of the atom at its site's listed position, with a row for each direction of the field. An element's sites are numbered in the structure's order.", "The structure's stability wasn't tested in HSE06.", "The remaining notes are on the crystal's structure and ground state.", "The gap in r²SCAN is typically 20 to 30% too narrow, by our tests."], "values": {"electronic_permittivity": 2.91, "refractive_index": 1.71, "principal_refractive_indices": [1.691, 1.712, 1.713], "birefringence": 0.022, "reflectance_below_the_gap": 0.068, "electronic_polarisability_Å3_per_formula_unit": 11.5, "electronic_permittivity_tensor": [[2.93, 0, 0], [0, 2.86, 0], [0, 0, 2.94]], "born_charges_e": [{"site": "Ca1", "mean": 2.5, "tensor": [[2.72, 0, 0], [0, 2.56, 0.22], [0, 0.12, 2.22]]}, {"site": "Ca2", "mean": 2.47, "tensor": [[2.15, -0.3, 0], [-0.05, 2.53, 0], [0, 0, 2.72]]}, {"site": "As", "mean": 3.25, "tensor": [[3.37, 0, 0], [0, 3.14, -0.1], [0, -0.28, 3.25]]}, {"site": "O1", "mean": -1.77, "tensor": [[-1.76, -0.29, 0.01], [-0.39, -2.16, 0.13], [0.03, 0.16, -1.4]]}, {"site": "O2", "mean": -1.74, "tensor": [[-1.74, -0.24, 0.31], [-0.27, -1.46, 0.09], [0.3, 0.06, -2.03]]}, {"site": "Cl", "mean": -1.18, "tensor": [[-1.23, 0.3, 0], [0.34, -0.98, 0], [0, 0, -1.33]]}]}, "structure": {"cell": {"a": 6.304, "b": 7.102, "c": 11.028}, "sites": [["Ca", "4c", 0.1238, 0.25, 0], ["Ca", "4d", 0.3606, 0.5241, 0.25], ["As", "4c", 0.6275, 0.25, 0], ["O", "8e", 0.2101, 0.5667, 0.0281], ["O", "8e", 0.4676, 0.2361, 0.6231], ["Cl", "4d", 0.009, 0.8036, 0.25]], "relaxed_in": "r²SCAN", "starting_structure": "a measured one from the Crystallography Open Database"}, "ground_state": {"method": "r²SCAN", "program": "dft", "energy_above_hull_meV_per_atom": 0, "magnetic_order": "none"}, "run_times": {"this_property": ["HSE06 single point (32 atoms, 8 k-points): 17 s on 16 vCPUs (AMD EPYC).", "HSE06 DFPT permittivity and Born charges with their ground state (32 atoms, 8 k-points, further k-points of its own for the field's response): 5.9 min on 16 vCPUs (Intel Xeon).", "Together these used 99 vCPU-minutes."]}}